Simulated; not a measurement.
{"formula": "NaFe4Mo5O20", "space_group": "P-1", "property": "altermagnetism and spin splitting", "method": {"name": "r²SCAN+U (U = 2.5 eV on Fe and 2.7 eV on Mo)", "program": "dft", "known_error": "Its classing of a given order agreed with a second analysis for all 137 antiferromagnets in our tests, so it is as sure as the calculated order and structure."}, "notes": ["The remaining notes are on the crystal's structure and ground state.", "In our tests on oxides, the gap in r²SCAN with a U missed measured ones by 0.5 eV on average, and was about as often too wide as too narrow.", "r²SCAN+U can choose the wrong magnetic order, or give one to a crystal that really has none."], "caution": "The crystal's structure or ground state is in some doubt; see the notes after the results.", "values": {"is_altermagnet": false, "largest_spin_moment_within_a_sphere_μB": 3.98}, "structure": {"cell": {"a": 6.935, "b": 7.042, "c": 18.01, "alpha": 86.48, "beta": 88.05, "gamma": 78.77}, "sites": [["Na", "2i", 0.1472, 0.339, 0.2646], ["Fe", "2i", 0.1726, 0.0782, 0.1081], ["Fe", "2i", 0.1937, 0.8331, 0.4885], ["Fe", "2i", 0.2231, 0.5718, 0.8735], ["Fe", "2i", 0.2328, 0.303, 0.7321], ["Mo", "2i", 0.2287, 0.8263, 0.2825], ["Mo", "2i", 0.2562, 0.5384, 0.0853], ["Mo", "2i", 0.265, 0.0628, 0.9074], ["Mo", "2i", 0.2546, 0.3156, 0.528], ["Mo", "2i", 0.3122, 0.7815, 0.6914], ["O", "2i", 0.067, 0.6653, 0.2634], ["O", "2i", 0.086, 0.3907, 0.1247], ["O", "2i", 0.1249, 0.1344, 0.5003], ["O", "2i", 0.1446, 0.8749, 0.8823], ["O", "2i", 0.1844, 0.0393, 0.2223], ["O", "2i", 0.1738, 0.7828, 0.1042], ["O", "2i", 0.2058, 0.7999, 0.6049], ["O", "2i", 0.1848, 0.8953, 0.3731], ["O", "2i", 0.1796, 0.1277, 0.9965], ["O", "2i", 0.1925, 0.5412, 0.4773], ["O", "2i", 0.2062, 0.5993, 0.7492], ["O", "2i", 0.2304, 0.279, 0.8444], ["O", "2i", 0.2136, 0.3525, 0.6247], ["O", "2i", 0.2703, 0.5203, 0.989], ["O", "2i", 0.2609, 0.0158, 0.7298], ["O", "2i", 0.4375, 0.2906, 0.3201], ["O", "2i", 0.4778, 0.7125, 0.272], ["O", "2i", 0.4848, 0.0318, 0.093], ["O", "2i", 0.4812, 0.4537, 0.1305], ["O", "2i", 0.4965, 0.7771, 0.4844]], "relaxed_in": "r²SCAN+U (U = 2.5 eV on Fe and 2.7 eV on Mo)", "starting_structure": "a measured one from the Crystallography Open Database"}, "ground_state": {"method": "r²SCAN+U", "program": "dft", "energy_above_hull_meV_per_atom": 9, "magnetic_order": "antiferromagnetic"}, "notes_on_the_results": {"notes": ["In the calculated order, spins are parallel out to 3.33 Å, and opposed in all of the Fe1–Fe1 pairs at 4.93 Å and in all of the Fe1–Fe4 pairs at 4.98 Å. An element's sites are numbered as they come in the structure. The real crystal's pattern can be another.", "It isn't an altermagnet, since a translation takes one spin's atoms to the other's, which makes the two spins' bands the same at every k-point. None of the orders that were searched is one.", "The remaining notes are on the crystal's structure and ground state.", "The crystal's relaxation moved far from the starting structure."]}}